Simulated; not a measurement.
{"formula": "AlNbO4", "space_group": "C2/m", "property": "point defect", "of": {"defect": "interstitial Al"}, "method": {"name": "r²SCAN supercell at one k-point, searched from several starting structures in PBEsol, corrected for its size, and set against HSE06's band edges", "program": "VASP 6.6.1, with our DFT code for the band edges and the permittivity, and pydefect 0.10.1 for the correction", "known_error": "This sort of defect wasn't checked systematically, but donors' levels deeper than 0.1 eV were 0.4 eV from measured ones on average, and anion vacancies' 0.6 eV; formation energies were 0.5 eV off for Schottky and Frenkel pairs, nearly all in halides, and a like calculation of neutral oxygen vacancies was 0.8 eV off."}, "notes": ["Charges from +3 to −1 were calculated, in a supercell of 96 atoms whose images lie 9.9 Å apart. There, at one mean-value k-point, away from Γ, VASP relaxed six defect structures with PBEsol, and then, with r²SCAN, the best at each charge that the defect held. A relaxation stops, often at its first step in the second functional, once it is predicted to gain under 4 meV more in the first or 8 meV in the second, and that gain is counted. One that runs out of steps may have up to 50 meV left. The size correction (after Kumagai and Oba) uses a static permittivity of 9.6 to 15.5 by axis.", "The remaining notes are on the crystal's structure and ground state.", "In a wide-gap oxide of Ti, V, Nb, Ta, Mo or W, the gap in r²SCAN is typically 0 to 15% below the measured edge of absorption, by our tests."], "caution": "Some of these results are doubtful; see the notes after them.", "structure": {"cell": {"a": 12.135, "b": 3.766, "c": 6.482, "beta": 107.77}, "sites": [["Al", "4i", 0.2021, 0, 0.3235], ["Nb", "4i", 0.1047, 0, 0.7369], ["O", "4i", 0.0572, 0, 0.3624], ["O", "4i", 0.1409, 0, 0.0265], ["O", "4i", 0.2631, 0, 0.6418], ["O", "4i", 0.3575, 0, 0.2964]], "relaxed_in": "r²SCAN", "starting_structure": "a calculated one from the Materials Project"}, "values": {"host_band_gap_eV": 5.12, "stable_charges": [3, 2, 1, 0], "transition_levels": [{"charges": "+3/+2", "above_valence_band_eV": 3.52, "below_conduction_band_eV": 1.6}, {"charges": "+2/+1", "above_valence_band_eV": 3.65, "below_conduction_band_eV": 1.46}, {"charges": "+1/0", "above_valence_band_eV": 4.17, "below_conduction_band_eV": 0.94}], "formation_energy_with_fermi_level_at_valence_band_top_eV": {"+3": -7.39, "+2": -3.87, "+1": -0.22, "0": 3.95, "-1": 9.53}, "formation_energy_with_fermi_level_in_mid_gap_eV": 0.28, "growth_for_these_energies": {"favours_the_defect": "most", "chemical_potentials_from_elements_at_0_K_eV": {"Al": -2.58}, "in_equilibrium_with": ["solid Al₂O₃ from the Materials Project", "solid NbO₂ from the Materials Project"]}, "opposite_growth": {"chemical_potentials_from_elements_at_0_K_eV": {"Al": -6.78}, "in_equilibrium_with": ["O₂ gas at 1000 K and 1 bar", "solid Nb₂O₅ from the Materials Project"], "adds_to_formation_energy_eV": 4.2}, "unpaired_electrons": {"+3": 0, "+2": 1, "+1": 0, "0": 1}, "capture_of_a_carrier": {"charge_before": 2, "captures": "hole", "zero_phonon_line_eV": 3.52, "relaxation_energy_eV": 0.81, "mean_phonon_energy_meV": 94, "huang_rhys_factor": null, "classical_barrier_to_nonradiative_capture_eV": 2.26, "emission_peak_if_radiative_eV": 2.71, "emission_width_at_300_K_eV": 0.67}}, "ground_state": {"method": "r²SCAN", "program": "our DFT code", "energy_above_hull_meV_per_atom": 0, "magnetic_order": "none"}, "notes_on_the_results": {"notes": ["Aligned by the mean electrostatic potential, HSE06's valence-band top lies 0.76 eV below r²SCAN's, and its conduction-band bottom 0.36 eV above r²SCAN's, whose gap is 4.00 eV with the supercell's settings. Unless it is said below, a deep level stays put while those edges move, so its depth changes by that edge's shift.", "No negative state was found to be stable in the gap (though the crossing (0/−1) lies only 0.46 eV inside the conduction band).", "At a charge of +3, it has 6 O at 1.88 to 2.13 Å, and one O atom has moved 0.9 Å towards it. At a charge of +2, with one unpaired electron and 56% of the atoms' spin on two Nb, it has 5 O at 1.86 to 2.03 Å. At a charge of +1, it has 3 O at 1.88 Å. At a charge of 0, with one unpaired electron and 69% of the atoms' spin on two Nb, it has 3 O at 1.85 to 1.91 Å.", "From its element at 0 K, whatever else that would form, it costs 2.58 eV less.", "At a charge of +2 the defect can capture a hole from the valence-band top, which frees 3.52 eV. The atoms then move, by 5.8 amu^½ Å in mass-weighted distance, and give 0.81 eV to phonons, so the emission peaks at 2.71 eV. Of that relaxation, 0.34 eV is the correction for the cell's size, mostly for the ions' polarisation beyond it. The motion and its forces are only those within the cell. By the forces that set off that motion, the phonons' mean energy is 94 meV, and so the Huang–Rhys factor is 8.7. That makes the band 0.65 eV wide at half its height in the cold, and 0.67 eV at 300 K. The two states' parabolas cross 2.3 eV up, which is the classical barrier to capture without light. Any error in HSE06's gap passes into these energies. Stiff modes rule the phonons' mean energy, and far softer ones the atoms' motion, so that Huang–Rhys factor can't be trusted. The hole is taken from its band's edge, though by this method it first traps itself in this crystal, by 0.56 eV, which would lower the zero-phonon line by as much. In our tests in GaN, this method's emission peaks were 0.15 to 0.9 eV too low.", "O₂ is taken as no richer than at 1000 K and 1 bar, and all else is at 0 K. With the Fermi level less than 2.46 eV above the valence-band top its energy is below zero, so it would form until it had pushed the Fermi level back.", "At a charge of −1, where it isn't stable, the last carriers may be the band's own, which only so small a cell holds near the defect. The size correction reaches 1.7 eV, so the energy at a charge of +3 is less sure. The charge +2 is stable by only 0.07 eV, which is within this method's error, so it may not be stable at all. Each charge's spin was chosen in PBEsol, at a k-point that splits degenerate levels, so a higher one may be the true one. Only its likeliest places were calculated, so a lower one may have been missed. Only the nearest neighbours are listed, so longer bonds may be left out. In such a compound of Nb, HSE06's gap may be too wide as well as too narrow, and the levels' depths err with it. The edges' error also passes into the formation energies of charged states, and of those with a shallow or localised carrier."]}, "run_times": {"this_property": ["Our DFT code, r²SCAN single point (12 atoms, 72 k-points): 6 s on 4 vCPUs (AMD EPYC).", "Our DFT code, HSE06 single point with band energies (12 atoms, 36 k-points, bands at 6 k-points): 28 s on 16 vCPUs (AMD EPYC).", "Our DFT code, r²SCAN single point with band energies (12 atoms, 128 k-points, bands at 4 k-points): 8 s on 4 vCPUs (AMD EPYC).", "Our DFT code, r²SCAN DFPT Γ-point phonons, permittivity and Born charges with their ground state (12 atoms, 72 k-points, further k-points of its own for the field's response): 14 s on 16 vCPUs (AMD EPYC).", "pydefect, finite-size charge corrections, 11 runs: 2 to 4 s each on 4 vCPUs (Intel Xeon), summing to 28 s.", "Its runs, timed or not, include those on the perfect crystal, and any on an element, but not those behind its hull of competing phases."]}}